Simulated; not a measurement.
{"formula": "RhZn2Ge", "space_group": "P6_3/mmc", "property": "optical response and colour of a metal", "method": {"name": "r²SCAN", "program": "dft", "known_error": "In our tests on 21 metals, its reflectance near 633 nm missed the measured one by 4 percentage points in the median, but by 19 to 28 in copper, TiN and AuAl₂, and in an earlier test by 38 in VN."}, "notes": ["The spectrum is that of independent particles, without local fields or spin–orbit coupling. The free electrons' damping isn't calculated, but taken as 0.1 eV. The transitions between bands are smeared by 0.1 eV, and their lifetimes, which would smooth peaks and dips, are left out.", "A reflectance is a flat surface's at normal incidence, and the colour is that of its mirror reflection in daylight. They and ε are means over polarisations. The film is free-standing and has that mean ε, and the sunlight is AM1.5G. The sphere is far smaller than the wavelength, and a value for a range is a mean over photon energy. The dip is the lowest clear local minimum from 390 to 750 nm, and its place is only rough.", "The lowest plasmon is taken as the first energy at which ε₁ rises through zero with an ε₂ under 2, or under 5 if that zero is sharp. The strongest peak of energy loss can lie far higher. Over 8 eV ε₁ often grazes zero, so the plasmon can be many eV wide, and another zero could have counted. Its energy hasn't been tested against measurement."], "structure": {"cell": {"a": 4.133, "c": 8.2}, "sites": [["Rh", "2c", "1/3", "2/3", 0.25], ["Zn", "4f", "1/3", "2/3", 0.5712], ["Ge", "2b", 0, 0, 0.25]], "relaxed_in": "r²SCAN", "starting_structure": "a calculated one from the Alexandria database"}, "values": {"unscreened_plasma_energy_of_free_electrons_eV": 5.64, "least_unscreened_plasma_energy_over_polarisations_eV": 2.49, "polarisation_of_plasmon_and_onset": "across c", "lowest_plasmon_eV": 16.51, "interband_onset_eV": null, "reflectance_percent": {"450 nm": 53, "550 nm": 50, "633 nm": 47, "650 nm": 47}, "permittivity_at_633_nm": {"ε1": 7.8, "ε2": 15}, "dip_in_reflectance": {"wavelength_nm": 670, "reflectance_percent": 47}, "interband_ε2": {"0.5 eV": 24, "0.75 eV": 12, "1 eV": 8.0, "1.25 eV": 12, "1.5 eV": 13, "2 eV": 15, "3 eV": 11, "5 eV": 12}, "colour_CIELAB": {"L*": 76, "a*": -3, "b*": -3, "C*": 4}, "sunlight_absorbed_by_an_opaque_piece_percent": 45, "daylight_through_a_10_nm_film_percent": 24, "width_of_hyperbolic_range_eV": 0.29, "absorption_of_a_small_sphere_in_water_um2_per_um3": {"400 to 700 nm": 13, "700 to 1350 nm": 5.2}, "mean_interband_ε2_from_800_to_2500_nm": 12}, "ground_state": {"method": "r²SCAN", "program": "dft", "energy_above_hull_meV_per_atom": 28, "magnetic_order": "none"}, "notes_on_the_results": {"notes": ["The free electrons' plasma energy is 5.64 eV (6.7 across c and 2.5 along c). The plasmon is given for light polarised across c, where the crystal conducts best. That polarisation's ε₁ first rises through zero at 1.79 eV, but with an ε₂ of 16 that is too damped to count as a plasmon. The lowest zero that is sharp, or has little loss, is the plasmon at 16.51 eV.", "Up to 8 eV, the mean ε₂ of the transitions between bands has local peaks of 26 at 0.4 eV, 23 at 2.4 eV and 13 at 5.2 eV. For light polarised across c, the ε₂ of the transitions between bands is already over 1 at 0.3 eV, the lowest energy that is looked at, so no onset is given. A clear window, in which it stays under 1 just above the plasmon, is looked for only where the plasmon lies under 5 eV.", "At 633 nm, depending on the polarisation, it reflects 49% across c and 43% along c, a contrast of 6 points.", "Between 0.5 and 5 eV, a small sphere of it in water absorbs with its most prominent peak at 3.80 eV, where its cross-section for each volume is 42 μm² per μm³ and ε is −1.2 + 7.2i for the polarisation that absorbs most. The sphere's plasmon needs ε₁ near −3.5 and a small ε₂.", "From 0.82 eV to 1.11 eV the crystal is hyperbolic: ε₁ is negative for one polarisation and positive for another, and in both larger in size than ε₂. The loss matters least at 0.89 eV, where ε is −40 + 19i across c and 6.4 + 3.0i along c. Its lower end is set by the positive ε₁, and just beyond it ε is 3.8 + 3.9i along c. Its upper end is set by the negative ε₁, and just beyond it ε is −15 + 16i across c."]}, "run_times": {"this_property": ["r²SCAN single point with independent-particle optics (8 atoms, 726 k-points, 104 bands, k·p interpolation between the k-points): 62 s on 4 vCPUs (AMD EPYC)."]}}